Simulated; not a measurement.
{"series": "Loss of X from MoX6 as a radical, in the gas", "what_changes": "the ligand X", "about": "These values are gathered from the members' own records, and the series may have further members that aren't given here. A pair of members is compared in the methods that have both. The methods disagree on it if two put it in opposite orders, each by more than any stated margin, and it's otherwise too close to tell if one is within that margin. Signs are counted likewise. A percentage is null where the mean size is within the margin. Agreement between methods doesn't show that they're right.", "quantities": [{"quantity": "the reaction's enthalpy at 298 K, in kJ/mol", "methods_and_checks": ["Single points, in Gaussian bases, on PBE0-D3(BJ) structures, with shared vibrational and spin–orbit terms. CCSD(T) is in a triple-zeta basis, with MP2's correction to quadruple zeta. A member may never have been made. The check that follows covers only the members that are marked as within it. On 30 measured transition metals' bond enthalpies (nearly all to F, Cl or methyl, and none of them to Zr or Hf), ωB97M-V is off by a mean of 18 kJ/mol (4.8%), and passes the marks that were set beforehand."], "members": [{"member": "MoH6 (X = H)", "ωB97M-V": 253.9, "PBE0-D3(BJ)": 249.1, "r²SCAN-D4": 253.8, "ωB97M(2)": 263.5, "CCSD(T)": 263.9}, {"member": "MoMe6 (X = Me)", "note": "It's within the check.", "ωB97M-V": 98.3, "PBE0-D3(BJ)": 92.6, "r²SCAN-D4": 89.8, "ωB97M(2)": 118.9, "CCSD(T)": 113.7}, {"member": "MoEt6 (X = Et)", "note": "It's within the check. ", "ωB97M-V": 79.2, "PBE0-D3(BJ)": 65.1, "r²SCAN-D4": 71.7, "ωB97M(2)": 103.1}, {"member": "MoF6 (X = F)", "note": "It's within the check. ωB97M-V is 12% from this reaction's measured enthalpy, which is 396 kJ/mol by the data of Hildenbrand, Thermochemistry of Gaseous Compounds of Metals, SRI report AD-A065763; McBride, Zehe and Gordon, NASA/TP-2002-211556, Table B1; Standard Thermodynamic Properties of Chemical Substances, CRC Handbook (2000). Either may be at fault.", "ωB97M-V": 346.9, "PBE0-D3(BJ)": 352.1, "r²SCAN-D4": 406.8, "ωB97M(2)": 365.6, "CCSD(T)": 351.7}, {"member": "MoCl6 (X = Cl)", "note": "It's within the check.", "ωB97M-V": 90.9, "PBE0-D3(BJ)": 128.3, "r²SCAN-D4": 167.5, "ωB97M(2)": 128.6, "CCSD(T)": 112.0}, {"member": "Mo(NH2)6 (X = NH2, amido)", "ωB97M-V": 137.0, "PBE0-D3(BJ)": 147.5, "r²SCAN-D4": 167.0, "ωB97M(2)": 169.3, "CCSD(T)": 160.5}, {"member": "Mo(NMe2)6 (X = NMe2, dimethylamido)", "ωB97M-V": 141.8, "PBE0-D3(BJ)": 156.1, "r²SCAN-D4": 185.1, "ωB97M(2)": 208.8}, {"member": "Mo(NEtMe)6 (X = NEtMe, ethylmethylamido)", "note": "Without the double hybrid the functionals' values of the reaction energy still span 46 kJ/mol, and no CCSD(T) decides between them.", "ωB97M-V": 108.9, "PBE0-D3(BJ)": 118.3, "r²SCAN-D4": 155.2, "ωB97M(2)": 183.8}, {"member": "Mo(NEt2)6 (X = NEt2, diethylamido)", "note": "By the learned potential, Mo(NEt2)6 has a rearranged form, with 1 C–H bond broken and 1 N–H bond formed and 2 Mo–N bonds broken, that is about 24 kJ/mol lower. The values are for the intact form.", "ωB97M-V": 84.4, "PBE0-D3(BJ)": 92.7, "r²SCAN-D4": 124.0, "ωB97M(2)": 151.6}, {"member": "Mo(OH)6 (X = OH, hydroxo)", "ωB97M-V": 199.5, "PBE0-D3(BJ)": 205.5, "r²SCAN-D4": 244.6, "ωB97M(2)": 226.0, "CCSD(T)": 216.0}, {"member": "Mo(OMe)6 (X = OMe, methoxo)", "note": "ωB97M-V's reaction energy is 29 kJ/mol below CCSD(T)'s 249 (both electronic), so the main value is unsure.", "ωB97M-V": 206.2, "PBE0-D3(BJ)": 206.9, "r²SCAN-D4": 251.1, "ωB97M(2)": 239.1, "CCSD(T)": 235.1}, {"member": "Mo(OEt)6 (X = OEt, ethoxo)", "ωB97M-V": 201.8, "PBE0-D3(BJ)": 202.0, "r²SCAN-D4": 245.8, "ωB97M(2)": 237.2}, {"member": "Mo(OiPr)6 (X = OiPr, isopropoxo)", "ωB97M-V": 203.6, "PBE0-D3(BJ)": 202.5, "r²SCAN-D4": 242.1, "ωB97M(2)": 235.8}, {"member": "Mo(OtBu)6 (X = OtBu, tert-butoxo)", "ωB97M-V": 181.8, "PBE0-D3(BJ)": 188.1, "r²SCAN-D4": 220.8, "ωB97M(2)": 211.1}], "agreement": {"margin": 4.0, "all methods": {"on_each_member's_sign": {"agree": 14, "disagree": 0}, "on_each_pair's_order": {"agree": 77, "disagree": 5, "too_close_to_tell": 9}}, "PBE0-D3(BJ) against ωB97M-V": {"on_each_member's_sign": {"agree": 14, "disagree": 0}, "on_each_pair's_order": {"agree": 83, "disagree": 2, "too_close_to_tell": 6}, "mean_difference": 5.19, "mean_absolute_difference_as_percent_of_the_mean_size": 5.3, "mean_absolute_difference_in_changes_between_members_as_percent_of_their_mean_size": 14.8}, "r²SCAN-D4 against ωB97M-V": {"on_each_member's_sign": {"agree": 14, "disagree": 0}, "on_each_pair's_order": {"agree": 82, "disagree": 3, "too_close_to_tell": 6}, "mean_difference": 35.1, "mean_absolute_difference_as_percent_of_the_mean_size": 22.4, "mean_absolute_difference_in_changes_between_members_as_percent_of_their_mean_size": 31.0}, "ωB97M(2) against ωB97M-V": {"on_each_member's_sign": {"agree": 14, "disagree": 0}, "on_each_pair's_order": {"agree": 82, "disagree": 4, "too_close_to_tell": 5}, "mean_difference": 36.3, "mean_absolute_difference_as_percent_of_the_mean_size": 21.8, "mean_absolute_difference_in_changes_between_members_as_percent_of_their_mean_size": 25.0}, "CCSD(T) against ωB97M-V": {"on_each_member's_sign": {"agree": 7, "disagree": 0}, "on_each_pair's_order": {"agree": 20, "disagree": 0, "too_close_to_tell": 1}, "mean_difference": 17.2, "mean_absolute_difference_as_percent_of_the_mean_size": 9.0, "mean_absolute_difference_in_changes_between_members_as_percent_of_their_mean_size": 9.1}}}, {"quantity": "the length of the bond that breaks, in Å", "methods_and_checks": ["Relaxed in PBE0-D3(BJ), in the DFT code. On 33 measured gas-phase bond lengths, PBE0-D3(BJ) is off by a mean of 0.009 Å (0.5%), and passes the marks that were set beforehand."], "members": [{"member": "MoH6 (X = H)", "PBE0-D3(BJ)": 1.681}, {"member": "MoMe6 (X = Me)", "PBE0-D3(BJ)": 2.17}, {"member": "MoEt6 (X = Et)", "PBE0-D3(BJ)": 2.197}, {"member": "MoF6 (X = F)", "PBE0-D3(BJ)": 1.817}, {"member": "MoCl6 (X = Cl)", "PBE0-D3(BJ)": 2.279}, {"member": "Mo(NH2)6 (X = NH2, amido)", "PBE0-D3(BJ)": 1.981}, {"member": "Mo(NMe2)6 (X = NMe2, dimethylamido)", "PBE0-D3(BJ)": 2.021}, {"member": "Mo(NEtMe)6 (X = NEtMe, ethylmethylamido)", "PBE0-D3(BJ)": 2.039}, {"member": "Mo(NEt2)6 (X = NEt2, diethylamido)", "PBE0-D3(BJ)": 2.051}, {"member": "Mo(OH)6 (X = OH, hydroxo)", "PBE0-D3(BJ)": 1.947}, {"member": "Mo(OMe)6 (X = OMe, methoxo)", "PBE0-D3(BJ)": 1.905}, {"member": "Mo(OEt)6 (X = OEt, ethoxo)", "PBE0-D3(BJ)": 1.899}, {"member": "Mo(OiPr)6 (X = OiPr, isopropoxo)", "PBE0-D3(BJ)": 1.913}, {"member": "Mo(OtBu)6 (X = OtBu, tert-butoxo)", "PBE0-D3(BJ)": 1.894}]}]}